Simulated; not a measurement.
{"formula": "LiSiSe2", "space_group": "P-1", "property": "electric field gradients and quadrupole couplings", "method": {"name": "r²SCAN", "program": "dft", "known_error": "In our tests on 74 crystals, 83 quadrupole couplings of various elements lay typically 10% from the measured ones, and within 25% four times in five, though small ones can be far off."}, "notes": ["The gradients are for atoms at rest. Vzz is the tensor's principal value of largest size. A coupling is the size of eQVzz/h, for the isotope's tabulated quadrupole moment Q (Stone, IAEA, INDC(NDS)-0833, 2021). A site's number counts its element's sites in the structure's order.", "The remaining notes are on the crystal's structure and ground state.", "The gap in r²SCAN is typically 20 to 30% too narrow, by our tests."], "values": {"sites": {"Li1": {"Vzz_1e21_V_per_m2": 0.079, "asymmetry": 0.4, "Vzz_axis": "towards a neighbouring Se", "isotope": "7Li", "quadrupole_coupling_size_MHz": 0.077, "highest_NQR_line_MHz": 0.039}, "Li2": {"Vzz_1e21_V_per_m2": 0.131, "asymmetry": 0.31, "Vzz_axis": "at 90° to its shortest bond (to Se)", "isotope": "7Li", "quadrupole_coupling_size_MHz": 0.126, "highest_NQR_line_MHz": 0.064}, "Li3": {"Vzz_1e21_V_per_m2": 0.117, "asymmetry": 0.37, "Vzz_axis": "towards a neighbouring Se", "isotope": "7Li", "quadrupole_coupling_size_MHz": 0.113, "highest_NQR_line_MHz": 0.058}, "Li4": {"Vzz_1e21_V_per_m2": 0.085, "asymmetry": 0.48, "Vzz_axis": "towards a neighbouring Se", "isotope": "7Li", "quadrupole_coupling_size_MHz": 0.082, "highest_NQR_line_MHz": 0.043}, "Si1": {"Vzz_1e21_V_per_m2": -4.18, "asymmetry": 0.64}, "Si2": {"Vzz_1e21_V_per_m2": -4.32, "asymmetry": 0.6}, "Si3": {"Vzz_1e21_V_per_m2": -4.1, "asymmetry": 0.8}, "Se1": {"Vzz_1e21_V_per_m2": 30.1, "asymmetry": 0.14}, "Se2": {"Vzz_1e21_V_per_m2": -30.3, "asymmetry": 0.35}, "Se3": {"Vzz_1e21_V_per_m2": 30.0, "asymmetry": 0.2}, "Se4": {"Vzz_1e21_V_per_m2": 29.6, "asymmetry": 0.04}, "Se5": {"Vzz_1e21_V_per_m2": -29.7, "asymmetry": 0.52}, "Se6": {"Vzz_1e21_V_per_m2": -30.6, "asymmetry": 0.49}}}, "structure": {"cell": {"a": 6.81, "b": 8.583, "c": 10.509, "alpha": 73.78, "beta": 76.37, "gamma": 69.48}, "sites": [["Li", "1a", 0, 0, 0], ["Li", "1f", 0.5, 0, 0.5], ["Li", "2i", 0.0098, 0.3522, 0.6884], ["Li", "2i", 0.47, 0.3164, 0.175], ["Si", "2i", 0.037, 0.032, 0.2953], ["Si", "2i", 0.0492, 0.7457, 0.5984], ["Si", "2i", 0.0654, 0.6142, 0.9465], ["Se", "2i", 0.2248, 0.3251, 0.4199], ["Se", "2i", 0.2307, 0.1468, 0.0986], ["Se", "2i", 0.2383, 0.015, 0.7477], ["Se", "2i", 0.2554, 0.6595, 0.0692], ["Se", "2i", 0.2637, 0.5351, 0.7454], ["Se", "2i", 0.2815, 0.7928, 0.3996]], "relaxed_in": "r²SCAN", "starting_structure": "a guess, made by putting other elements into another crystal's structure, and relaxing or resizing it with learned potentials"}, "ground_state": {"method": "r²SCAN", "program": "dft", "energy_above_hull_meV_per_atom": 0, "magnetic_order": "none"}, "run_times": {"this_property": ["r²SCAN single point with electric field gradients (24 atoms, 90 k-points): 25 s on 16 vCPUs (Intel Xeon)."]}}